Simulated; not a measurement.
{"formula": "PoO2", "space_group": "Fm-3m", "property": "elastic stiffness", "method": {"name": "r²SCAN, from the stresses under strains of about 1% with the atoms relaxed, at 0 K", "program": "dft", "known_error": "In our tests of r²SCAN on semiconductors and insulators without moments, the bulk modulus was typically 6% from the measured one (167 crystals), and the shear modulus 4%, mostly too high (57), but no tested crystal had Po."}, "notes": ["The constants are the independent ones, in Voigt's notation.", "The first three moduli are a polycrystal's, as Hill's means of Reuss's and Voigt's bounds, and they give the sound speeds and the Debye temperature. The hydrostatic bulk modulus is a single crystal's, in the limit of zero pressure. The minimum conductivity is Cahill's estimate of what vibrations alone would carry in the same solid fully disordered, at high temperature, and isn't the crystal's.", "An elastically stable crystal can still have unstable vibrations.", "The values leave out spin–orbit coupling.", "The remaining notes are on the crystal's structure and ground state.", "A real form can lie above another if it is made at high pressure or temperature. DFT can also misrank two forms, as r²SCAN puts rutile above anatase, and hcp Co above bcc.", "Nearly all the compounds of Po from which the hull is built are copies of like elements' compounds, so a missing competing phase is likelier than usual.", "Without spin–orbit coupling, the gap in r²SCAN of a compound of Pb, Bi or Po can be far wider than the real one, as it is in PbTe and Bi₂Te₃.", "With spin–orbit coupling a gap in r²SCAN is usually too narrow, so it needn't be nearer the real one than the gap without."], "caution": "The crystal's structure or ground state is in some doubt; see the notes after the results.", "structure": {"cell": {"a": 5.453}, "sites": [["Po", "4a", 0, 0, 0], ["O", "8c", 0.25, 0.25, 0.25]], "relaxed_in": "r²SCAN", "starting_structure": "a measured one from the Crystallography Open Database"}, "values": {"bulk_modulus_GPa": 185, "shear_modulus_GPa": 83.3, "young_modulus_GPa": 217, "poisson_ratio": 0.3, "elastically_stable": true, "elastic_constants_GPa": {"C11": 358, "C12": 98.1, "C44": 61.4}, "density_g_per_cm3": 9.87, "hydrostatic_bulk_modulus_GPa": 185, "bulk_modulus_bounds_GPa": [185, 185], "shear_modulus_bounds_GPa": [77.8, 88.7], "universal_anisotropy_index": 0.7, "bulk_over_shear_modulus": 2.22, "young_moduli_along_x_y_z_GPa": [315, 315, 315], "linear_compressibilities_along_x_y_z_per_TPa": [1.81, 1.81, 1.81], "longitudinal_sound_speed_km_per_s": 5.47, "transverse_sound_speed_km_per_s": 2.9, "mean_sound_speed_km_per_s": 3.25, "debye_temperature_K": 406, "minimum_lattice_thermal_conductivity_W_per_m_K": 1.1}, "measured": ["Measured: density 8.9 g/cm³."], "ground_state": {"method": "r²SCAN", "program": "dft", "energy_above_hull_meV_per_atom": 73, "magnetic_order": "none"}, "notes_on_the_results": {"notes": ["The remaining notes are on the crystal's structure and ground state.", "Its volume ends 9% smaller than in the measured structure from which it began, which is beyond the usual error.", "The crystal lies 73 meV per atom above another structure of this formula, one built by analogy with a form of TeO₂, in space group Pbca."]}, "run_times": {"this_property": ["r²SCAN relaxation in a fixed cell for the elastic constants, 2 runs (3 atoms, 432 k-points, 3 steps): 6 to 15 s each on 4 vCPUs."]}}